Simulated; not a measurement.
{"formula": "Sc2MgZr5", "space_group": "Amm2", "property": "Bader charges", "method": {"name": "r²SCAN, with Bader's analysis of the density", "program": "our DFT code", "known_error": "In our tests on over 100 crystals, our DFT code's and VASP's mean charges of an element differed by 0.01 e in the median, and by about 0.3 e at most, in perchlorates, where our DFT code's match a calculation with all the electrons."}, "notes": ["Sites are numbered by element in the order of the structure's list, and are given only where an element's atoms differ by 0.05 e or more.", "A Bader charge is not an oxidation state: in a salt it's usually smaller, and in an alloy it also counts how the atoms share the space.", "Our own script averages the atoms' charges, and gives any maximum of the density on a bond between two like atoms of a non-metal or metalloid to those atoms.", "Electrons between the atoms, as in an electride, count as an atom's unless the density has a maximum there."], "caution": "The crystal's structure or ground state is in some doubt; see the notes after the results.", "structure": {"cell": {"a": 5.137, "b": 6.471, "c": 11.29}, "sites": [["Sc", "2a", 0, 0, 0], ["Sc", "2b", 0.5, 0, 0.3347], ["Mg", "2a", 0, 0, 0.4995], ["Zr", "2b", 0.5, 0, 0.8339], ["Zr", "4d", 0, 0.2434, 0.7529], ["Zr", "4e", 0.5, 0.2495, 0.0869]], "relaxed_in": "r²SCAN", "starting_structure": "a calculated one from the Open Quantum Materials Database"}, "values": {"mean_charges_e": {"Sc": 1.12, "Mg": 1.31, "Zr": -0.71}, "charges_of_unlike_sites_e": {"Zr1": -0.5, "Zr2": -0.78, "Zr3": -0.74}, "mean_basin_volumes_Å3": {"Sc": 14.5, "Mg": 8.1, "Zr": 30.1}}, "ground_state": {"method": "r²SCAN", "program": "our DFT code", "energy_above_hull_meV_per_atom": 83, "magnetic_order": "ferromagnetic", "kind_of_order_is_decided_in_this_method": false}, "notes_on_the_results": {"notes": ["The remaining notes are on the crystal's structure and ground state.", "The magnetic order is undecided, since the lowest states are too close to rank with confidence. DFT often gives a metal weak moments that the real one lacks, so this one's may not be real."]}, "run_times": {"this_property": ["Our DFT code, r²SCAN single point with Bader charges (8 atoms, 512 k-points, spin-polarised): 46 s on 16 vCPUs (AMD EPYC)."]}}